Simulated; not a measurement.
{"formula": "EuUO3", "space_group": "Pnma", "property": "Mössbauer parameters", "of": {"nucleus": "151Eu"}, "method": {"name": "r²SCAN", "program": "dft", "known_error": "In our tests its isomer shifts missed 26 measured ones by 1.3 mm/s on average, of a range of 14."}, "notes": ["The parameters are for atoms at rest. Velocities are for the γ ray of 21.54 keV. They are calculated without the U, on the structure and in the magnetic order that r²SCAN+U gave. The coupling is eQVzz, for the ground level's tabulated quadrupole moment Q of +903 mb (Stone, IAEA, INDC(NDS)-0833, 2021).", "The isomer shift is against EuF₃, from the density at the nucleus by a straight line that is fitted to the measured shifts of 26 sites. It spreads the shifts of Eu(II) about half as widely again as they are measured. For Eu(III) it has held only in oxides and a fluoride. Beside Cl and Br, r²SCAN left that ion partly divalent, and its shift 4 mm/s too low. We haven't compared this nucleus's calculated couplings with measured ones.", "Spin–orbit coupling is left out, which can move the gradients at and beside Eu and U. In our tests it moved some heavy elements' by next to nothing, and Bi's in Bi₂Se₃ by over half.", "The gradients are those of the magnetic state, whose order, uneven filling of the orbitals or slight distortion can give a site a gradient or an asymmetry that the structure's symmetry forbids.", "The remaining notes are on the crystal's structure and ground state.", "r²SCAN can make the volume of a compound of divalent Eu 5% too small.", "The ground state's moments on uranium are the spins alone, without the orbital moments that spin–orbit coupling brings. The real moments on uranium, and their order, may be quite different, or they may vanish.", "r²SCAN puts europium's filled 4f states too high, so the real gap may be much wider than r²SCAN's.", "The ground state's two gaps alone don't show whether spin–orbit coupling has inverted the bands.", "With spin–orbit coupling a gap in r²SCAN+U is usually too narrow, unless the bands are inverted, so it needn't be nearer the real one than the gap without.", "r²SCAN+U can choose the wrong magnetic order, or give one to a crystal that really has none."], "caution": "The crystal's structure or ground state is in some doubt; see the notes after the results.", "structure": {"cell": {"a": 6.151, "b": 8.576, "c": 6.013}, "sites": [["Eu", "4c", 0.0494, 0.25, 0.4853], ["U", "4a", 0, 0, 0], ["O", "4c", 0.4473, 0.25, 0.6246], ["O", "8d", 0.1975, 0.5643, 0.6973]], "relaxed_in": "r²SCAN+U (U = 1 eV on uranium)", "starting_structure": "a calculated one from the Materials Project"}, "values": {"sites": {"Eu": {"isomer_shift_mm_per_s": -11.5, "quadrupole_coupling_mm_per_s": -17.79, "Vzz_1e21_V_per_m2": -14.2, "asymmetry": 0.55, "Vzz_axis": "at 61° to its shortest bond (to O)"}}}, "ground_state": {"method": "r²SCAN+U", "program": "dft", "energy_above_hull_meV_per_atom": 29, "magnetic_order": "ferromagnetic"}, "notes_on_the_results": {"notes": ["No hyperfine field is given, since in our tests at Eu and Gd its contact part was 3 to 8 times the whole measured field.", "The remaining notes are on the crystal's structure and ground state.", "The electrons with a U may settle in several states, and this is the lowest that a search found in this cell."]}, "run_times": {"this_property": ["r²SCAN single point (20 atoms, 36 k-points, spin-polarised): 2.6 min on 4 vCPUs (Intel Xeon).", "r²SCAN single point (20 atoms, 108 k-points, spin-polarised): 2.0 min on 16 vCPUs (Intel Xeon).", "r²SCAN single point with electric field gradients (20 atoms, 108 k-points, spin-polarised): 1.7 min on 16 vCPUs (Intel Xeon).", "Together these used 70 vCPU-minutes."]}}